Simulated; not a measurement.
{"formula": "Rb6Ta4S25", "space_group": "C2/c", "property": "band gap", "method": {"name": "HSE06, without phonons or spin–orbit coupling, but for the values that name the coupling", "program": "dft", "known_error": "In our tests on 150 semiconductors to which it gave 1 to 4 eV, HSE06 missed the measured gap by 0.3 eV on average, and was up to about 1 eV too narrow in ionic ones."}, "notes": ["The change that spin–orbit coupling makes to the gap is from HSE06 made self-consistent with it.", "Coordinates of k are in the reciprocal axes of the conventional cell."], "structure": {"cell": {"a": 36.891, "b": 8.109, "c": 12.608, "beta": 98.22}, "sites": [["Rb", "8f", 0.0344, 0.186, 0.1078], ["Rb", "8f", 0.1239, 0.2779, 0.8677], ["Rb", "8f", 0.2101, 0.3556, 0.2632], ["Ta", "8f", 0.0879, 0.1949, 0.4436], ["Ta", "8f", 0.1783, 0.193, 0.5888], ["S", "4e", 0, 0.6732, 0.25], ["S", "8f", 0.0444, 0.4323, 0.4402], ["S", "8f", 0.044, 0.481, 0.7839], ["S", "8f", 0.0487, 0.0019, 0.3695], ["S", "8f", 0.0763, 0.1911, 0.631], ["S", "8f", 0.1132, 0.3189, 0.2921], ["S", "8f", 0.1187, 0.0354, 0.6006], ["S", "8f", 0.1353, 0.4256, 0.5645], ["S", "8f", 0.1433, 0.1258, 0.3696], ["S", "8f", 0.1861, 0.4631, 0.5118], ["S", "8f", 0.1917, 0.0924, 0.0434], ["S", "8f", 0.2016, 0.2186, 0.7602], ["S", "8f", 0.2286, 0.082, 0.5035]], "relaxed_in": "r²SCAN+rVV10", "starting_structure": "a measured one from the Crystallography Open Database"}, "values": {"band_gap_eV": 2.37, "gap_type": "direct", "valence_top_at": "zone-boundary point k = (1, 0, 0)", "conduction_bottom_at": "zone-boundary point k = (1, 0, 0)", "least_direct_gap_eV": 2.37, "band_gap_with_spin_orbit_eV": 2.37, "least_direct_gap_with_spin_orbit_eV": 2.37}, "measured": ["Measured: band gap 2.35 eV (powder, diffuse reflectance)."], "ground_state": {"method": "r²SCAN+rVV10", "program": "dft", "energy_above_hull_meV_per_atom": 2, "band_gap_eV": 1.59, "band_gap_with_spin_orbit_eV": 1.59, "magnetic_order": "none"}, "notes_on_the_results": {"notes": ["The valence bands are as high at Γ, to within 0.01 eV.", "The conduction bands are as low at a point near k = (1, 0.33, 0), to within 0.01 eV."]}, "run_times": {"this_property": ["HSE06 single point with band energies, 2 runs (70 atoms, 6 k-points): 2.4 min (bands at 2 k-points) and 2.5 min (bands at 3 k-points) on 32 vCPUs (Intel Xeon).", "HSE06+SOC single point with band energies (70 atoms, 6 k-points, bands at 2 k-points): 17 min on 32 vCPUs (Intel Xeon).", "Together these used 11 vCPU-hours."]}}